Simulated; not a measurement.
{"formula": "Mn2FeZn", "space_group": "P4mm", "property": "orbital make-up of the electronic states", "method": {"name": "r²SCAN, with Löwdin's projections of the states", "program": "our DFT code", "known_error": "In our tests on 61 crystals, our DFT code and VASP agreed within 0.05 eV on a centre and 1 point on a share nine times in ten, but another choice of orbitals often changes a share by 10 to 60% of itself, and typically moves a centre by 0.1 eV, or by 0.3 for an early metal's d and 0.7 for a metal's p."}, "notes": ["Our DFT code projects the states on free atoms' orbitals, made orthogonal by Löwdin's method, and our own script averages over energy, so counts and shares are approximate.", "A shell's centre is the mean energy of the middle 80% of its filled states, over all its element's atoms, and its marks are the means around their 10% and 90% points. Its count includes its share of the bonds, so a formally empty shell has one too.", "In our tests against measurement (in arXiv:1505.05245 and arXiv:2007.11150), r²SCAN put the d states of Zn and Cd 1.6 to 3.2 eV too high.", "Energies are from the Fermi level, and states are counted down to −12 eV, or −17 for Zn 3d. A shell may have gaps between its marks, so its centre is a mean and needn't be a level. Weight in a distant band can pull a mark far out, and the centre too.", "Densities of states are of both spins, and are converged to about 5%, except beside narrow peaks and in dips. Those at the Fermi level are averaged over about 0.1 eV, so beside a steep edge they take in its tail.", "The rest of the states lies in shells that aren't named, such as most elements' outer s, or in no orbital, as between the atoms. Most metals' empty p shells aren't projected on, so their neighbours' counts and shares take in part of that weight.", "The remaining notes are on the crystal's structure and ground state.", "r²SCAN puts the magnetic metals Cr, Fe and Co too low in energy beside many of their compounds, so one that has been made can seem unstable, most of all where that element is among its competing phases.", "r²SCAN can give a metal moments that are too large, or that the real one lacks, and can choose the wrong order.", "r²SCAN's large moments on Mn made several metals' volumes over 5% too large in our tests."], "values": {"filled_shells": {"Mn 3d": {"electrons_per_atom": 5.7, "centre_eV": -2.96, "lower_mark_eV": -4.5, "upper_mark_eV": -1.1}, "Fe 3d": {"electrons_per_atom": 6.8, "centre_eV": -2.73, "lower_mark_eV": -4.5, "upper_mark_eV": -0.9}, "Zn 3d": {"electrons_per_atom": 9.9, "centre_eV": -7.57, "lower_mark_eV": -8.0, "upper_mark_eV": -7.0}}, "states_at_the_fermi_level_per_eV_per_atom": 0.49, "mean_states_per_eV_per_atom_in_ranges_from_the_fermi_level": {"−1.5 to 0 eV": 0.68, "−0.3 to 0 eV": 0.59, "0 to 0.3 eV": 0.61, "0 to 1.5 eV": 0.85}, "shares_at_the_fermi_level_percent": {"Mn 3d": 50, "Fe 3d": 25, "Zn 3d": 1, "the rest": 25}, "states_at_the_fermi_level_per_eV_per_atom_of_its_element": {"Mn 3d": 0.49, "Fe 3d": 0.49, "Zn 3d": 0.01}}, "structure": {"cell": {"a": 2.673, "c": 7.603}, "sites": [["Mn", "1a", 0, 0, 0], ["Mn", "1b", 0.5, 0.5, 0.2606], ["Fe", "1a", 0, 0, 0.5055], ["Zn", "1b", 0.5, 0.5, 0.7472]], "relaxed_in": "r²SCAN", "starting_structure": "a calculated one from the Alexandria database"}, "ground_state": {"method": "r²SCAN", "program": "our DFT code", "energy_above_hull_meV_per_atom": 79, "magnetic_order": "antiferromagnetic"}, "notes_on_the_results": {"notes": ["Within 1.5 eV of the Fermi level the density of states, per eV and atom and averaged over about 0.1 eV, is highest (1.26) at +0.95 eV. Within 1.5 eV of the Fermi level it is lowest (0.48) at −0.05 eV."]}, "run_times": {"this_property": ["Our DFT code, r²SCAN single point with density of states (8 atoms, 507 k-points, 2,880-point k-mesh for the density of states, spin-polarised): 31 s on 16 vCPUs (AMD EPYC)."]}}